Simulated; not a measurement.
{"formula": "CoPd4Pt3", "space_group": "C2/m", "property": "relaxed structure and formation energy", "method": {"name": "r²SCAN", "program": "dft", "known_error": "On magnetic metals in our tests, it missed measured formation enthalpies by 0.08 eV per atom and volumes by 2% on average. Its competing phases and elements may have used any of our builds. Put on one zero, their energies agreed within 0.13 meV per atom in nine of ten, but about one magnetic run in fifty ended in another state."}, "notes": ["A learned potential took the relaxation's first steps, and DFT finished it. No distortion of lower symmetry was looked for, except any that an order of spins or orbitals brings, so the crystal may be unstable against one.", "The values with spin–orbit coupling rest on a further run, with no atom moved and the spins started along c. All the others leave it out.", "The hull is built from a list of measured and predicted phases of these elements, in the same method. Most of those were relaxed by a learned potential and then loosely by DFT, which in a few left the potential's cell as it was.", "In our tests the cohesive energies of 22 transition metals missed by 0.4 eV per atom on average, and a compound carries its elements' errors in proportion.", "The states at the Fermi level are averaged over about 0.1 eV.", "A label such as Pd1 counts that element's sites, in the structure's order.", "The formation energy is relative to ferromagnetic fcc Co (lower in r²SCAN than its usual form), fcc Pd (ferromagnetic in r²SCAN, unlike the real metal; the moments lower that metal by about 10 meV per Pd atom) and fcc Pt.", "Our list of phases has no other structure of this formula, so none was compared.", "r²SCAN puts the magnetic metals Cr, Fe and Co too low in energy beside many of their compounds, so one that has been made can seem unstable, most of all where that element is among its competing phases. In our tests, the formation energies of CoSb, Co₂P, Zr₂Co, HfCo₂, FeGe, FeSi and Cr₃Si lay about 0.1 to 0.2 eV per atom above measured ones, but those of Pt's alloys with Cr or Fe (CrPt₃, FePt, FePt₃ and Fe₃Pt) lay about as far below.", "r²SCAN can give a metal moments that are too large, or that the real one lacks, and can choose the wrong order."], "structure": {"cell": {"a": 18.803, "b": 2.745, "c": 4.727, "beta": 104.71}, "sites": [["Co", "2a", 0, 0, 0], ["Pd", "4i", 0.1215, 0, 0.7861], ["Pd", "4i", 0.3804, 0, 0.7192], ["Pt", "2d", 0, 0.5, 0.5], ["Pt", "4i", 0.2493, 0, 0.2497]], "relaxed_in": "r²SCAN", "before_relaxation": {"source": "a calculated one from the Alexandria database", "space_group": "C2/m", "cell": {"a": 18.825, "b": 2.782, "c": 4.751, "beta": 104.5}, "sites": [["Co", "2a", 0, 0, 0], ["Pd", "4i", 0.1218, 0, 0.7857], ["Pd", "4i", 0.3803, 0, 0.7214], ["Pt", "2d", 0, 0.5, 0.5], ["Pt", "4i", 0.2496, 0, 0.2504]]}}, "values": {"formation_energy_eV_per_atom": -0.031, "energy_above_hull_meV_per_atom": 48, "cohesive_energy_eV_per_atom": 4.8, "band_gap_eV": 0.0, "states_at_fermi_level_per_eV_per_atom": 1.0, "unenhanced_sommerfeld_coefficient_mJ_per_K2_per_mol_of_atoms": 2.35, "density_g_per_cm3": 15.06, "volume_Å3_per_atom": 14.75, "magnetic_order": "ferromagnetic", "kind_of_order_is_decided_in_this_method": true, "net_moment_μB_per_formula_unit": 4.53, "formation_energy_with_spin_orbit_eV_per_atom": -0.029, "band_gap_with_spin_orbit_eV": 0.0, "states_at_fermi_level_with_spin_orbit_per_eV_per_atom": 1.07, "dimensions_of_bonding": 3, "is_polar": false, "nearest_neighbours_Å": {"Co–Pd": 2.68, "Pd–Pt": 2.7, "Pt–Pt": 2.73}, "neighbours": {"Co": "6 Pd (4 at 2.68 and 2 at 2.72 Å), 4 Pt at 2.73 Å and 2 Co at 2.74 Å [cuboctahedron]", "Pd1": "5 Pt (2 at 2.71, 1 at 2.81 and 2 at 2.83 Å), 6 Pd (2 at 2.72, 2 at 2.74 and 2 at 2.75 Å) and 1 Co at 2.72 Å [anticuboctahedron]", "Pd2": "2 Co at 2.68 Å, 4 Pt (1 at 2.70, 2 at 2.83 and 1 at 2.87 Å) and 6 Pd (2 at 2.72, 2 at 2.74 and 2 at 2.75 Å) [anticuboctahedron]", "Pt1": "6 Pd (2 at 2.70 and 4 at 2.71 Å), 4 Co at 2.73 Å and 2 Pt at 2.74 Å [cuboctahedron]", "Pt2": "6 Pt (2 at 2.73 and 4 at 2.74 Å) and 6 Pd (1 at 2.81, 4 at 2.83 and 1 at 2.87 Å) [cuboctahedron]"}, "lowest_mixture_of_other_formulas": [{"formula": "Pd3Pt", "space_group": "Cmmm", "share_of_atoms": 0.5, "formation_energy_eV_per_atom": -0.026, "structure_is_by_analogy": true}, {"formula": "CoPdPt2", "space_group": "P4/mmm", "share_of_atoms": 0.5, "formation_energy_eV_per_atom": -0.133, "structure_is_by_analogy": true}], "energy_above_that_mixture_meV_per_atom": 48}, "run_times": {"relaxation_and_ground_state": ["The learned potential PET-OMat, first guess at the structure, which DFT may not use (8 atoms): 15 s on 4 vCPUs (Intel Xeon).", "r²SCAN single point, 2 runs (8 atoms): 15 s (405 k-points, light settings) and 17 s (80 k-points, spin-polarised) on 4 vCPUs.", "r²SCAN single point, 17 runs (spin-polarised): from 11 s (8 atoms, 405 k-points, light settings) to 6.6 min (32 atoms, 196 k-points, light settings) on 16 vCPUs, summing to 21 min.", "r²SCAN relaxation, 2 runs (spin-polarised): 19 s (8 atoms, 320 k-points, 5 steps) and 77 s (16 atoms, 392 k-points, 4 steps) on 16 vCPUs.", "r²SCAN single point with band energies (8 atoms, 784 k-points, bands at 528 k-points, spin-polarised): 41 s on 16 vCPUs (AMD EPYC).", "r²SCAN single point with density of states (8 atoms, 225 k-points, 1,800-point k-mesh for the density of states, spin-polarised): 18 s on 16 vCPUs (Intel Xeon).", "r²SCAN+SOC single point with density of states (8 atoms, 225 k-points, 1,800-point k-mesh for the density of states): 59 s on 16 vCPUs (AMD EPYC).", "Together these used 6.5 vCPU-hours."]}}